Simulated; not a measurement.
{"material": "amorphous SiO₂/largely crystalline HfO₂ with an oxide layer of 75% Ga and 25% Sc", "family": "dipole layers between amorphous silica and largely crystalline hafnia", "design": {"dopant": "Sc", "codopant": "Ga", "share": 75}, "added_cations_1e14_per_cm2": {"Ga": 5.44, "Sc": 1.81}, "method": "Learned potentials made this structure. NEP89 quenched the two films, and PET-MAD relaxed them, and then, with every mass set to 25 u, melted the middle of the stack at 5000 K, held it at 3200 K for 4.5 ps, cooled it to 1400 K in 9 ps and then to 100 K, and relaxed it. r²SCAN at 500 eV (PAW, Γ point, dipole correction) then relaxed it for up to 12 steps, towards 0.12 eV/Å. Atoms tagged 0 stayed where the potentials put them, and those tagged 2 moved as one body. The undoped stacks' and crystalline oxides' values were calculated beforehand in the DFT code, with the same PAW files. A threshold shift is the vacuum step of a blank, which is the same stack with a layer of HfO₂, less this stack's.", "check_against_measurements": "This method missed its check: for six elements, differences between mean shifts were 0.32 V off, where 0.25 was allowed and predicting no change gives 0.44. That supports a large change's direction, and not its size. The other quantities are unchecked. No measured shift was compared for Ga. Measured with Sc alone, in other stacks: −0.05 V for a whole film of its oxide, with fixed charge taken out (Adachi et al., ECS Transactions 11(4), 157, 2007).", "limits": "There is no silicon channel, gate metal or fixed charge, and the layer was put at the interface by hand. The potentials have no explicit long-range electrostatics. PET-MAD's energies favour large dipoles more than r²SCAN's do, so it probably exaggerates differences between layers. The slab's free faces can set its gap. The melt's height is fixed by an assumed volume for each oxide, which the added thickness mostly repeats.", "note": "This is one small glass. Its step scatters from glass to glass by 0.6 to 1.2 V, depending on the layer, so only the mean of many is a prediction. A state's shares are as the DFT code divides it among the atoms, and another division would give other shares.", "zero_of_the_shifts": "The blank only adds HfO₂ to HfO₂, which should shift nothing, yet its vacuum step lies 0.26 ± 0.05 V from that of the stack with no layer, for an unknown cause. So the zero of these shifts is unsure by about that much, and those from the blank were mostly more negative than the measured ones.", "threshold_shift_of_all_cells_V": {"mean": 0.043, "standard_error": 0.068, "cells": 127, "mean_from_the_stack_with_no_layer": 0.308}, "r2SCAN": {"vacuum_step_hafnia_less_silica_eV": -1.927, "slab_gap_eV": 4.252, "highest_filled_state_shares": {"O": 0.95, "Si": 0.03, "Hf": 0.0, "Ga": 0.0, "Sc": 0.01}, "lowest_empty_state_shares": {"O": 0.38, "Si": 0.0, "Hf": 0.47, "Ga": 0.02, "Sc": 0.13}, "threshold_shift_V": -0.017, "largest_force_left_eV_per_angstrom": 0.239, "dopants": {"Ga": {"effective_coordination_number": 3.8, "oxygen_bond_angstrom": 1.851, "share_of_its_oxygens_on_Si": 0.68, "share_of_its_oxygens_on_Hf": 0.45}, "Sc": {"effective_coordination_number": 4.56, "oxygen_bond_angstrom": 2.065, "share_of_its_oxygens_on_Si": 0.4, "share_of_its_oxygens_on_Hf": 0.5}}, "Si_O_Si_bridges": 39, "oxygens_on_one_Si": 18, "O_O_bonds": 0}, "structure_from_the_learned_potentials": {"cell_angstrom": [10.5, 10.5, 29.0], "elements": "O O O O O Si Si O Si Si Si Si O O O O O O Si O O O Si O Si Si O Si Si O O O O O O Si O O O O Si O O O O Si Si Si O O O Si Si Si O O O O O O O Si O O O Si O O Si Si O O Hf Hf O Hf Hf O Hf O O O O O Hf O O O O Hf O O Hf Hf Hf Hf Hf O Hf O O Hf Hf O O O O O O O O Hf O O Hf O Hf O O O O O Hf O O Hf O O O O O Hf O O O O Hf O Hf O O O Hf O O Ga Ga Ga Ga Ga O O O Ga O O O O O O O Sc Sc O", "tags": "11100010101011010011110001001100010111001110101101010011110111000111000021212112221112111112212111112221211122222222222121111112212221112112122211111111111111111111", "positions_angstrom": [[7.114, 0.814, 9.571], [1.173, 7.888, 9.855], [9.55, 9.106, 13.3], [3.056, 2.138, 5.466], [9.836, 2.84, 7.758], [6.588, 8.017, 8.715], [9.072, 7.626, 13.691], [6.633, 6.939, 7.511], [2.73, 8.217, 9.492], [5.746, 5.693, 7.023], [3.904, 1.194, 12.309], [9.728, 3.36, 6.204], [8.89, 10.129, 10.902], [2.48, 6.979, 12.753], [7.892, 8.933, 8.56], [4.377, 5.648, 11.424], [4.562, 0.267, 6.633], [6.863, 2.815, 7.698], [7.871, 6.608, 10.971], [2.627, 1.804, 11.51], [7.172, 5.312, 15.816], [6.662, 7.432, 10.224], [1.737, 2.535, 6.299], [1.404, 1.349, 7.375], [3.181, 6.99, 6.878], [0.296, 6.519, 10.026], [0.522, 5.616, 8.708], [4.098, 9.515, 7.5], [9.572, 10.414, 12.388], [4.259, 6.77, 17.643], [2.936, 9.624, 8.651], [5.341, 8.984, 8.389], [10.031, 4.957, 6.329], [0.595, 0.325, 12.053], [1.696, 6.51, 6.477], [1.017, 1.739, 11.369], [3.637, 8.179, 10.802], [0.113, 2.935, 11.981], [3.284, 7.019, 8.513], [5.412, 4.876, 8.384], [3.931, 7.096, 11.993], [0.64, 1.687, 9.806], [7.444, 5.062, 10.956], [1.871, 3.975, 7.068], [4.532, 2.404, 13.181], [6.883, 3.196, 6.104], [7.106, 4.26, 14.624], [1.209, 5.996, 12.915], [3.531, 8.483, 6.377], [1.524, 4.913, 14.056], [0.426, 2.668, 5.343], [3.796, 7.879, 16.564], [5.512, 3.273, 8.498], [0.095, 1.511, 8.331], [9.231, 6.891, 10.138], [8.114, 7.068, 12.521], [0.662, 5.724, 11.408], [7.319, 2.422, 11.77], [6.562, 4.777, 5.974], [3.564, 10.446, 13.285], [8.963, 1.07, 13.391], [8.374, 10.289, 9.331], [9.449, 0.382, 8.233], [4.343, 6.039, 6.298], [8.344, 2.953, 5.496], [6.37, 1.635, 10.749], [5.564, 2.956, 10.088], [2.487, 7.479, 15.78], [0.892, 5.282, 7.169], [4.426, 1.811, 6.256], [4.299, 2.592, 7.68], [5.72, 2.302, 5.408], [7.407, 1.723, 23.226], [10.417, 2.034, 19.813], [2.154, 0.579, 23.646], [0.577, 5.204, 18.768], [3.907, 1.729, 23.226], [5.756, 4.293, 20.086], [0.36, 8.496, 19.402], [2.152, 5.833, 23.654], [0.404, 2.982, 21.647], [9.154, 8.272, 23.595], [5.58, 6.979, 19.746], [4.976, 8.532, 15.659], [4.015, 3.273, 19.514], [5.659, 0.579, 23.649], [8.661, 3.759, 14.173], [4.055, 1.923, 16.041], [3.02, 1.839, 18.511], [6.999, 0.234, 19.195], [6.114, 0.008, 14.545], [0.402, 5.508, 21.839], [3.902, 6.983, 23.224], [0.279, 10.404, 16.892], [9.155, 9.64, 22.117], [7.506, 3.418, 19.24], [7.674, 7.405, 19.612], [5.869, 1.88, 19.259], [8.705, 2.093, 15.725], [8.812, 9.267, 19.882], [9.152, 5.831, 23.657], [0.404, 1.726, 23.227], [5.656, 9.644, 22.121], [3.579, 9.046, 17.784], [5.654, 5.835, 23.653], [2.243, 4.27, 19.989], [6.126, 10.491, 17.396], [8.184, 2.873, 17.424], [7.407, 0.258, 21.829], [5.654, 3.021, 23.601], [9.155, 3.017, 23.609], [2.154, 9.646, 22.117], [2.151, 8.274, 23.59], [0.404, 8.234, 21.637], [7.405, 6.98, 23.226], [0.404, 0.261, 21.831], [9.154, 4.39, 22.134], [7.414, 2.98, 21.648], [5.651, 8.275, 23.596], [0.227, 2.042, 15.944], [3.905, 8.235, 21.638], [2.198, 9.294, 20.054], [1.967, 2.696, 16.775], [2.153, 0.424, 16.583], [0.271, 8.551, 17.414], [4.067, 0.517, 17.442], [4.557, 4.152, 17.882], [7.409, 8.23, 21.639], [3.903, 5.507, 21.841], [8.759, 0.144, 16.276], [3.908, 0.261, 21.833], [5.654, 4.395, 22.131], [2.156, 3.02, 23.601], [7.422, 5.489, 18.496], [7.557, 7.969, 17.661], [6.723, 2.729, 15.194], [0.403, 6.982, 23.223], [9.394, 4.055, 19.938], [3.652, 7.875, 19.513], [9.153, 0.574, 23.647], [1.818, 6.884, 19.203], [7.406, 5.507, 21.84], [2.152, 4.393, 22.13], [3.906, 2.983, 21.644], [6.127, 4.674, 13.472], [5.838, 4.642, 11.701], [5.292, 1.72, 14.664], [4.825, 9.28, 13.882], [5.523, 5.612, 18.395], [8.924, 2.77, 12.587], [9.656, 6.766, 19.521], [5.152, 0.731, 11.32], [8.524, 1.578, 19.689], [8.301, 6.403, 16.74], [1.846, 4.685, 17.001], [10.476, 6.773, 13.82], [0.617, 3.042, 18.323], [10.033, 5.786, 17.022], [8.353, 7.727, 15.154], [5.674, 9.579, 20.018], [0.295, 0.298, 18.818], [7.095, 9.303, 16.013], [1.145, 6.034, 15.678], [5.03, 7.777, 12.952]]}, "structure_after_r2SCAN": {"cell_angstrom": [10.5, 10.5, 29.0], "elements": "O O O O O Si Si O Si Si Si Si O O O O O O Si O O O Si O Si Si O Si Si O O O O O O Si O O O O Si O O O O Si Si Si O O O Si Si Si O O O O O O O Si O O O Si O O Si Si O O Hf Hf O Hf Hf O Hf O O O O O Hf O O O O Hf O O Hf Hf Hf Hf Hf O Hf O O Hf Hf O O O O O O O O Hf O O Hf O Hf O O O O O Hf O O Hf O O O O O Hf O O O O Hf O Hf O O O Hf O O Ga Ga Ga Ga Ga O O O Ga O O O O O O O Sc Sc O", "tags": "11100010101011010011110001001100010111001110101101010011110111000111000021212112221112111112212111112221211122222222222121111112212221112112122211111111111111111111", "positions_angstrom": [[7.151, 0.799, 9.548], [1.19, 7.895, 9.875], [9.604, 8.904, 13.269], [3.056, 2.138, 5.466], [9.836, 2.84, 7.758], [6.588, 8.017, 8.715], [9.149, 7.388, 13.601], [6.633, 6.939, 7.511], [2.749, 8.211, 9.498], [5.746, 5.693, 7.023], [3.875, 1.062, 12.195], [9.728, 3.36, 6.204], [8.892, 10.022, 10.882], [2.539, 6.786, 12.67], [7.892, 8.933, 8.56], [4.454, 5.503, 11.316], [4.562, 0.267, 6.633], [6.863, 2.815, 7.698], [7.887, 6.526, 10.888], [2.595, 1.727, 11.468], [7.034, 4.975, 15.832], [6.67, 7.39, 10.206], [1.737, 2.535, 6.299], [1.404, 1.349, 7.375], [3.181, 6.99, 6.878], [0.305, 6.528, 9.997], [0.522, 5.616, 8.708], [4.098, 9.515, 7.5], [9.584, 10.231, 12.36], [4.412, 6.203, 17.116], [2.936, 9.624, 8.651], [5.341, 8.984, 8.389], [10.031, 4.957, 6.329], [0.592, 0.206, 12.046], [1.696, 6.51, 6.477], [0.988, 1.639, 11.372], [3.684, 8.091, 10.792], [0.071, 2.8, 12.016], [3.284, 7.019, 8.513], [5.412, 4.876, 8.384], [3.98, 6.922, 11.908], [0.606, 1.637, 9.816], [7.491, 4.976, 10.836], [1.871, 3.975, 7.068], [4.543, 2.203, 13.12], [6.883, 3.196, 6.104], [7.08, 3.949, 14.589], [1.267, 5.81, 12.794], [3.531, 8.483, 6.377], [1.555, 4.594, 13.787], [0.426, 2.668, 5.343], [3.646, 7.386, 16.36], [5.512, 3.273, 8.498], [0.095, 1.511, 8.331], [9.244, 6.907, 10.094], [8.134, 6.923, 12.451], [0.671, 5.639, 11.304], [7.273, 2.305, 11.787], [6.562, 4.777, 5.974], [3.518, 10.262, 13.085], [8.906, 0.855, 13.358], [8.394, 10.265, 9.318], [9.449, 0.382, 8.233], [4.343, 6.039, 6.298], [8.344, 2.953, 5.496], [6.35, 1.564, 10.711], [5.584, 2.935, 10.09], [2.328, 6.95, 15.628], [0.892, 5.282, 7.169], [4.426, 1.811, 6.256], [4.299, 2.592, 7.68], [5.72, 2.302, 5.408], [7.419, 0.936, 23.064], [10.437, 1.305, 19.636], [2.166, -0.208, 23.483], [0.534, 4.492, 18.599], [3.918, 0.943, 23.064], [5.748, 3.559, 19.961], [0.319, 7.791, 19.219], [2.163, 5.046, 23.491], [0.415, 2.196, 21.485], [9.166, 7.486, 23.433], [5.487, 6.226, 19.424], [4.532, 8.519, 15.55], [4.058, 2.574, 19.326], [5.67, -0.208, 23.487], [8.666, 3.507, 14.214], [3.959, 1.327, 15.819], [3.13, 1.105, 18.27], [7.009, -0.441, 19.081], [6.118, -0.321, 14.429], [0.413, 4.721, 21.677], [3.913, 6.196, 23.061], [0.204, 9.73, 16.677], [9.166, 8.854, 21.955], [7.491, 2.755, 19.133], [7.593, 6.71, 19.446], [5.932, 1.195, 19.197], [8.709, 1.621, 15.569], [8.865, 8.553, 19.768], [9.163, 5.044, 23.494], [0.415, 0.939, 23.064], [5.667, 8.857, 21.958], [3.439, 8.356, 17.732], [5.665, 5.048, 23.491], [2.254, 3.519, 19.821], [6.099, 9.883, 17.284], [8.159, 2.285, 17.296], [7.418, -0.529, 21.666], [5.665, 2.234, 23.438], [9.167, 2.231, 23.447], [2.165, 8.86, 21.955], [2.162, 7.487, 23.427], [0.415, 7.447, 21.474], [7.416, 6.193, 23.063], [0.415, -0.526, 21.669], [9.165, 3.603, 21.972], [7.425, 2.194, 21.485], [5.662, 7.488, 23.433], [0.2, 1.463, 15.768], [3.916, 7.448, 21.475], [2.167, 8.516, 19.92], [1.97, 2.014, 16.618], [2.068, -0.259, 16.328], [0.152, 7.886, 17.225], [4.025, -0.252, 17.068], [4.591, 3.503, 17.703], [7.42, 7.443, 21.477], [3.915, 4.72, 21.678], [8.693, -0.363, 16.114], [3.919, -0.526, 21.671], [5.666, 3.608, 21.969], [2.168, 2.234, 23.439], [7.418, 4.835, 18.41], [7.538, 7.427, 17.533], [6.699, 2.409, 15.089], [0.414, 6.195, 23.061], [9.417, 3.335, 19.791], [3.607, 7.106, 19.347], [9.164, -0.213, 23.485], [1.812, 6.13, 18.96], [7.418, 4.72, 21.677], [2.163, 3.607, 21.968], [3.918, 2.196, 21.482], [6.215, 4.465, 13.383], [5.914, 4.494, 11.609], [5.288, 1.406, 14.55], [4.725, 9.094, 13.728], [5.588, 5.007, 17.888], [8.889, 2.597, 12.582], [9.637, 6.064, 19.321], [5.106, 0.642, 11.168], [8.555, 0.874, 19.49], [8.379, 5.997, 16.579], [1.807, 3.999, 16.795], [10.531, 6.526, 13.723], [0.629, 2.341, 18.165], [9.994, 5.14, 16.832], [8.407, 7.35, 15.054], [5.784, 8.77, 19.868], [0.312, -0.397, 18.602], [7.09, 8.899, 15.843], [1.118, 5.406, 15.532], [5.072, 7.553, 12.922]]}, "run_times": ["melt and quench of 2 cells with the learned potential PET-MAD, 64 runs (164 atoms): 2,055 to 5,384 s each on 4 vCPUs (AMD EPYC, Intel Xeon).", "r²SCAN relaxation, 128 runs (164 atoms): 103 to 858 s each on 16 vCPUs (AMD EPYC, Intel Xeon).", "HSE06 single point, 4 runs (164 atoms): 388 to 704 s each on 16 vCPUs (AMD EPYC, Intel Xeon)."]}